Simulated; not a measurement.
{"formula": "Cs4Na2BiAs", "space_group": "P-6m2", "property": "electric field gradients and quadrupole couplings", "method": {"name": "r²SCAN+rVV10", "program": "dft", "known_error": "In our tests on 74 crystals, 83 quadrupole couplings of various elements lay typically 10% from the measured ones, and within 25% four times in five, though small ones can be far off."}, "notes": ["The gradients are for atoms at rest. Vzz is the tensor's principal value of largest size. A coupling is the size of eQVzz/h, for the isotope's tabulated quadrupole moment Q (Stone, IAEA, INDC(NDS)-0833, 2021, and for Bi arXiv:2503.19488). A site's number counts its element's sites in the structure's order. The gradients are calculated with harder PAW data than usual, which can change the gradients at elements other than Bi by about a tenth.", "Spin–orbit coupling is left out, which can move the gradients at and beside Bi. In our tests it moved some heavy elements' by next to nothing, and Bi's in Bi₂Se₃ by over half.", "The remaining notes are on the crystal's structure and ground state.", "The ground state's two gaps alone don't show whether spin–orbit coupling has inverted the bands.", "Without spin–orbit coupling, the gap in r²SCAN+rVV10 of a compound of Pb, Bi or Po can be far wider than the real one, as it is in PbTe and Bi₂Te₃.", "With spin–orbit coupling a gap in r²SCAN+rVV10 is usually too narrow, unless the bands are inverted, so it needn't be nearer the real one than the gap without."], "structure": {"cell": {"a": 5.662, "c": 12.277}, "sites": [["Cs", "2g", 0, 0, 0.3445], ["Cs", "2h", "1/3", "2/3", 0.172], ["Na", "1e", "2/3", "1/3", 0], ["Na", "1f", "2/3", "1/3", 0.5], ["Bi", "1a", 0, 0, 0], ["As", "1d", "1/3", "2/3", 0.5]], "relaxed_in": "r²SCAN+rVV10", "starting_structure": "a calculated one from the Open Quantum Materials Database"}, "values": {"sites": {"Cs1": {"Vzz_1e21_V_per_m2": -0.75, "asymmetry": 0.0, "isotope": "133Cs", "quadrupole_coupling_size_MHz": 0.062, "highest_NQR_line_MHz": 0.013}, "Cs2": {"Vzz_1e21_V_per_m2": -4.04, "asymmetry": 0.0, "isotope": "133Cs", "quadrupole_coupling_size_MHz": 0.335, "highest_NQR_line_MHz": 0.072}, "Na1": {"Vzz_1e21_V_per_m2": 1.88, "asymmetry": 0.0, "isotope": "23Na", "quadrupole_coupling_size_MHz": 4.74, "highest_NQR_line_MHz": 2.37}, "Na2": {"Vzz_1e21_V_per_m2": 1.73, "asymmetry": 0.0, "isotope": "23Na", "quadrupole_coupling_size_MHz": 4.36, "highest_NQR_line_MHz": 2.18}, "Bi": {"Vzz_1e21_V_per_m2": 0.4, "asymmetry": 0.0, "Vzz_axis": "along c", "isotope": "209Bi", "quadrupole_coupling_size_MHz": 4.03, "highest_NQR_line_MHz": 0.672}, "As": {"Vzz_1e21_V_per_m2": -4.19, "asymmetry": 0.0, "isotope": "75As", "quadrupole_coupling_size_MHz": 31.5, "highest_NQR_line_MHz": 15.7}}}, "ground_state": {"method": "r²SCAN+rVV10", "program": "dft", "energy_above_hull_meV_per_atom": 28, "magnetic_order": "none"}, "notes_on_the_results": {"notes": ["By Löwdin's projections, Bi's p orbital along the axis of Vzz holds 1.33 electrons, and the two across it 1.36 each on average. These counts move charge from anions to cations, so they compare only between sites with like neighbours, and to about 0.03 electron. In our tests an imbalance of under 0.2 electron followed the gradient poorly."]}, "run_times": {"this_property": ["r²SCAN+rVV10 single point with electric field gradients (8 atoms, 147 k-points, 800 eV cutoff): 73 s on 4 vCPUs (Intel Xeon).", "r²SCAN+rVV10 single point (8 atoms, 147 k-points): 35 s on 4 vCPUs (Intel Xeon).", "Together these used 7.2 vCPU-minutes."]}}